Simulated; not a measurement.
{"formula": "MgAg", "space_group": "Pm-3m", "property": "relaxed structure and ground state", "method": {"name": "AM05", "program": "VASP 6.6.1", "in_general": "The crystal is relaxed with density functional theory in VASP, a plane-wave PAW code, using AM05, a GGA functional, with spin. DFT starts from a learned potential's guess (PET-MAD or PET-OMat) where that lies near the starting structure, and from the starting structure too where the guess goes far. A few collinear magnetic orders are tried wherever a moment survives, and the relaxation keeps the starting symmetry unless such an order lowers it. All this is at 0 K, for perfectly ordered crystals, without zero-point energy, spin–orbit coupling, a Hubbard U or long-range dispersion forces. VASP gives the energies, forces and stresses, and our own optimiser moves the atoms and the cell, with the stress corrected for the finite cutoff."}, "values": {"volume_Å3_per_atom": 17.79, "density_g_per_cm3": 6.17, "formation_energy_eV_per_atom": -0.235, "band_gap_eV": 0.0, "magnetic_order": "none"}, "structure": {"cell": {"a": 3.289}, "sites": [["Mg", "1a", 0, 0, 0], ["Ag", "1b", 0.5, 0.5, 0.5]], "relaxed_in": "AM05", "starting_structure": "a measured one from the Crystallography Open Database", "before_relaxation": {"space_group": "Pm-3m", "cell": {"a": 3.311}, "sites": [["Mg", "1a", 0, 0, 0], ["Ag", "1b", 0.5, 0.5, 0.5]]}}, "measured": ["Measured at an unlisted temperature: a = 3.311 Å (Matsuo et al., Scripta Metallurgica, 1978; COD 1509456). The relaxed volume is 2.0% smaller."], "notes_on_the_results": {"notes": ["Relaxed MgAg: space group Pm-3m, 2 atoms in the primitive cell, 17.79 Å³ per atom, 6.17 g/cm³", "Neighbours: Mg has 8 Ag at 2.85 Å and 6 Mg at 3.29 Å. Ag has 8 Mg at 2.85 Å and 6 Ag at 3.29 Å.", "Formation energy: −0.235 eV per atom, from hcp Mg (space group P6_3/mmc) and fcc Ag (space group Fm-3m).", "Magnetism: no moments. No lower state came from starting with parallel spins.", "Band gap (AM05): none, so it is a metal. The density of states at the Fermi level, averaged over about 0.1 eV, is 0.28 per eV per atom."]}, "run_times": {"this_calculation": ["The learned potential PET-MAD, first guess at the structure, which DFT may not use (2 atoms): 14 s on 4 vCPUs (Intel Xeon).", "VASP, AM05 single point, 3 runs (2 atoms, light settings): from 9 s (1,024 k-points) to 14 s (128 k-points, spin-polarised) on 16 vCPUs, summing to 35 s.", "The learned potential PET-OMat, finite-difference Hessian to precondition DFT's relaxation, 2 runs (2 atoms): 8 s each on 4 vCPUs (Intel Xeon).", "VASP, AM05 relaxation, 2 runs (2 atoms, 3 steps): 37 s (1,372 k-points) and 53 s (3,456 k-points) on 16 vCPUs (AMD EPYC).", "VASP, AM05 single point with band energies (2 atoms, 1,372 k-points, bands at 118 k-points): 22 s on 16 vCPUs (AMD EPYC).", "Together these used 41 vCPU-minutes."]}}